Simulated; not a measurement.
{"fragment": "CH3CH(CH3)OH", "formula": "C3H8O", "covered_by": "N(CH3)2*, 5 in the cell, or 4.5 a nm²", "face": "Mo(110)", "about": "Part of a network of reactions for the thermal atomic layer deposition of Mo on itself. The slab was cut from the crystal at rev-vdW-DF2's lattice (a = 3.149 Å), and is 6.7 Å thick, with its lowest 50% of atoms held. In rev-vdW-DF2's tests of this slab with Cl, CO and an adatom, a finer k-mesh than the energies' moved an energy of adsorption by up to 0.03 eV (1.5%), a wider cell (where the site was the same) by 0.02 eV (0.8%), and more held layers by 0.02 eV (0.9%), where the percentages are of those energies' mean size. ", "method": "Plane-wave PAW DFT in our DFT code. rev-vdW-DF2 made the structures and vibrations, from starts that learned potentials proposed, and r²SCAN+rVV10, optB88-vdW and RPBE are single points on those structures. optB88-vdW is close kin to rev-vdW-DF2, so their agreement shows little. RPBE has no dispersion, so it binds large fragments too weakly, to the slab and to each other. A star marks what is adsorbed. Energies are electronic, with no zero-point energy unless they say so. PET-MAD ran with D3 dispersion. The slab is Mo64, with its lowest 32 atoms held, in a cell of 1.12 nm² by 27.5 Å, with a dipole correction. Its k-mesh is 2×2 shifted for structures and 3×3 for energies, which are extrapolated from a Gaussian smearing of 0.2 eV. Each energy had a search for lower electronic states. rev-vdW-DF2's also tested for a magnet, and the other methods have spin only where it found one. In a bond or a structure the slab's atoms are marked (s) and the layer's (l), and z is from the slab's highest atom under the layer alone. Atoms count as bonded within 1.22 times the sum of their covalent radii plus 0.1 Å, and hollows of different stacking aren't told apart. Wavenumbers are with the slab held still, so by the reduced mass the stretch of a bond to one of its atoms is too low, by up to about half where that atom is much the lighter. The layer is held still too, so the stretch of a heavy atom's bond to one of its light atoms can be several times too low. The layer's copies are spectators, and whatever the equation names is added to them. Every structure has that same count, which stay whole on the slab but are arranged anew, and its energy is taken against the layer alone, as its own search arranged it, which needn't be the lowest way. What is added can squeeze the spectators into the rest of a small cell, which can cost more than on a wide face at this coverage. Only a metal atom that is added, bare or in a complex, may bond to spectators, and not if one of its ligands is their like. Any other bond to one counts as another species, and so as another step. Whether such a layer would form, or last at a process's temperature, isn't tested here.", "the_layer_alone_in_rev-vdW-DF2": {"copies_by_their_bonds": {"N to 2 Mo": 3, "H to 1 Mo; N to 2 Mo": 2}}, "known_errors": ["Against 9 binding energies of H, O and small molecules on Ru, Rh and Ir, derived from measurements, the mean absolute error was 0.33 eV (29% of the mean size) in rev-vdW-DF2, 0.49 (43%) in r²SCAN+rVV10, 0.33 (29%) in optB88-vdW and 0.29 (25%) in RPBE. In rev-vdW-DF2, all of them were too strong. RPBE's error is mostly that of NH₃ and two alkanes, which it binds too weakly or not at all. In rev-vdW-DF2, 7 differences between them of over 0.2 eV (0.61 on average) were 25% off, and 100% had the right sign. So rev-vdW-DF2 missed our pass mark (0.2 eV and 25%, with differences under 50% off and 85% right in sign). Trends between faces are barely tested. No measured case had a halogen, a precursor or a large ligand, or was on Mo or a compound.", "That check is of clean faces. Among spectators only two values were checked, water's binding among O on Ru and CO's barrier to burning among O on Rh (with 0.44 of a layer, against the measured 0.5), and the mean absolute error was 0.18 eV (20% of the mean size) in rev-vdW-DF2, 0.33 (37%) in r²SCAN+rVV10, 0.18 (21%) in optB88-vdW and 0.27 (30%) in RPBE. These are too few for a pass.", "A lower arrangement may exist. A fragment that is no step's reactant has seldom had such a start.", "Of 161 random states and tops on covered faces, a search twice as long from another seed found one lower by over 0.1 eV for 29 (18%), by 1.12 eV at most, and only a higher one for 25. It found one for 1 of the 2 that had none.", "In 14 random cases with no spin in the narrower cells, VASP's r²SCAN+rVV10 gave the saddles' heights over their two ends within 0.008 eV of this program's on average (1.0% of their mean size), and 0.04 eV at worst."], "search": "The learned potential PET-MAD relaxed 72 starts, and then 32 changes to the lowest. Some were set aside, as it bonded to a spectator (5 starts). Another learned potential relaxed the lowest again. DFT relaxed 5 of the proposed structures.", "reaction": "CH3CH(CH3)OH(g) → CH3CH(CH3)OH*", "its_energy_eV": {"covered": {"rev-vdW-DF2": -0.33, "r²SCAN+rVV10": -0.37, "optB88-vdW": -0.46, "RPBE": 0.17, "range": "0.63 eV, 189% of their mean size (0.13 eV without RPBE)", "signs": "differ, but only by RPBE's"}, "clean": {"rev-vdW-DF2": -1.03, "r²SCAN+rVV10": -1.19, "optB88-vdW": -1.08, "RPBE": -0.13}}, "rise_from_the_clean_face_eV": {"rev-vdW-DF2": 0.7, "r²SCAN+rVV10": 0.82, "optB88-vdW": 0.63, "RPBE": 0.31, "range": "0.51 eV, 83% of their mean size (0.19 eV without RPBE)", "signs": "agree"}, "in_rev-vdW-DF2": {"bonded": "it lies clear of the slab", "bonded_on_the_clean_face": "O to 2 Mo", "bonds_to_the_slab_Å": "none, and the nearest contact is 4.45 Å", "own_bonds_Å": {"C1–C5": 1.52, "C5–C7": 1.52, "C5–O11": 1.44}, "bader_charge_e": -0.01, "bader_charges_e": {"C1": 0.02, "C5": 0.5, "C7": 0.02, "O11": -1.05}, "work_function_eV": {"the_layer_alone": 3.07, "with_it": 2.71}, "wavenumbers_cm-1": "28 38 48 60 67 98 229 255 274 360 418 464 798 897 911 929 1043 1116 1142 1257 1316 1347 1363 1369 1429 1431 1446 1453 2926 2927 2939 2989 3000 3019 3023 3655", "to_the_nearest_spectators_Å": ["H6–H(l) 2.39", "H3–H(l) 2.48", "O11–H(l) 2.70"], "structure_Å": "C1 0.00 0.00 5.63; H2 0.01 0.10 6.73; H3 1.04 -0.05 5.28; H4 -0.50 -0.95 5.38; C5 -0.73 1.18 5.00; H6 -0.74 1.05 3.90; C7 -2.16 1.32 5.51; H8 -2.74 0.41 5.30; H9 -2.16 1.48 6.60; H10 -2.66 2.17 5.03; O11 0.01 2.40 5.18; H12 0.06 2.57 6.14; H(l) -2.74 0.68 2.65; H(l) 1.26 -0.91 2.97; H(l) 0.30 4.43 3.42"}, "notes": ["CH3CH(CH3)OH* is bound differently on the clean face (O to 2 Mo), so the two faces' values are of unlike states."], "run_times": ["a search for a fragment's layers with the learned potential PET-MAD (136 atoms): 2,316 s on 16 vCPUs (AMD EPYC).", "anneals by molecular dynamics, and relaxations with a learned potential, and not DFT (109 atoms): 113 s on one shared H100.", "relaxations with a learned potential, and not DFT, 2 runs (109 to 121 atoms): 2 s each on one shared H100.", "rev-vdW-DF2 relaxation of a slab in our DFT code, 9 runs (109 to 121 atoms): 74 to 641 s each on 16 vCPUs (AMD EPYC, Intel Xeon).", "rev-vdW-DF2 single point on a slab in our DFT code, with a search for lower electronic states, 4 runs (109 to 121 atoms): 34 to 512 s each on 16 vCPUs (AMD EPYC).", "a search for a fragment's poses with the learned potential PET-MAD (76 atoms): 435 s on 16 vCPUs (AMD EPYC).", "a search for a fragment's poses among spectators with the learned potential PET-MAD (121 atoms): 799 s on 16 vCPUs (Intel Xeon).", "r²SCAN+rVV10 single point on a slab in our DFT code, with a search for lower electronic states, 2 runs (109 to 121 atoms): 162 to 282 s each on 16 vCPUs (AMD EPYC).", "optB88-vdW single point on a slab in our DFT code, with a search for lower electronic states, 2 runs (109 to 121 atoms): 78 to 158 s each on 16 vCPUs (AMD EPYC, Intel Xeon).", "RPBE single point on a slab in our DFT code, with a search for lower electronic states, 2 runs (109 to 121 atoms): 77 to 97 s each on 16 vCPUs (AMD EPYC, Intel Xeon).", "rev-vdW-DF2 force constants of an adsorbate by finite differences in our DFT code, 2 runs (121 atoms): 735 to 928 s each on 16 vCPUs (AMD EPYC, Intel Xeon)."]}